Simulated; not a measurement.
{"formula": "Ca4Pd2Ag3", "space_group": "P-3m1", "property": "relaxed structure and formation energy", "method": {"name": "r²SCAN", "program": "dft", "known_error": "On alloys and other crystals with few anions or none in our tests, it missed measured formation enthalpies by 0.05 eV per atom and volumes by 1.5% on average. Its competing phases and elements may have used any of our builds. Put on one zero, their energies agreed within 0.13 meV per atom in nine of ten, but about one magnetic run in fifty ended in another state."}, "notes": ["A learned potential took the relaxation's first steps, and DFT finished it. No distortion of lower symmetry was looked for, except any that an order of spins or orbitals brings, so the crystal may be unstable against one.", "The hull is built from a list of measured and predicted phases of these elements, in the same method. Most of those were relaxed by a learned potential and then loosely by DFT, which in a few left the potential's cell as it was.", "In our tests the cohesive energies of 22 transition metals missed by 0.4 eV per atom on average, and a compound carries its elements' errors in proportion.", "The states at the Fermi level are averaged over about 0.1 eV.", "A label such as Ca1 counts that element's sites, in the structure's order.", "The formation energy is relative to fcc Ca, fcc Pd (ferromagnetic in r²SCAN, unlike the real metal; the moments lower that metal by about 10 meV per Pd atom) and fcc Ag.", "Our list of phases has no other structure of this formula, so none was compared."], "structure": {"cell": {"a": 4.897, "c": 9.902}, "sites": [["Ca", "2c", 0, 0, 0.3274], ["Ca", "2d", "1/3", "2/3", 0.1131], ["Pd", "2d", "1/3", "2/3", 0.8006], ["Ag", "1a", 0, 0, 0], ["Ag", "2d", "1/3", "2/3", 0.5119]], "relaxed_in": "r²SCAN", "before_relaxation": {"source": "a calculated one from the Alexandria database", "space_group": "P-3m1", "cell": {"a": 4.953, "c": 9.894}, "sites": [["Ca", "2c", 0, 0, 0.3276], ["Ca", "2d", "1/3", "2/3", 0.1143], ["Pd", "2d", "1/3", "2/3", 0.8016], ["Ag", "1a", 0, 0, 0], ["Ag", "2d", "1/3", "2/3", 0.5091]]}}, "values": {"formation_energy_eV_per_atom": -0.42, "energy_above_hull_meV_per_atom": 56, "cohesive_energy_eV_per_atom": 3.21, "band_gap_eV": 0.0, "states_at_fermi_level_per_eV_per_atom": 0.4, "unenhanced_sommerfeld_coefficient_mJ_per_K2_per_mol_of_atoms": 0.94, "density_g_per_cm3": 5.63, "volume_Å3_per_atom": 22.85, "magnetic_order": "none", "dimensions_of_bonding": 3, "is_polar": false, "nearest_neighbours_Å": {"Ag–Ag": 2.84, "Pd–Ag": 2.86, "Ca–Pd": 2.95, "Ca–Ag": 3.04}, "neighbours": {"Ca1": "3 Pd at 3.10 Å, 7 Ag (4 at 3.24 and 3 at 3.37 Å) and 4 Ca (1 at 3.42 and 3 at 3.53 Å)", "Ca2": "4 Pd (3 at 2.95 and 1 at 3.09 Å), 3 Ag at 3.04 Å and 6 Ca (3 at 3.53 and 3 at 3.61 Å)", "Pd": "4 Ag (1 at 2.86 and 3 at 3.45 Å) and 7 Ca (3 at 2.95, 1 at 3.09 and 3 at 3.10 Å)", "Ag1": "8 Ca (6 at 3.04 and 2 at 3.24 Å) and 6 Pd at 3.45 Å", "Ag2": "3 Ag at 2.84 Å, 1 Pd at 2.86 Å and 6 Ca (3 at 3.24 and 3 at 3.37 Å)"}, "lowest_mixture_of_other_formulas": [{"formula": "Ca2PdAg", "space_group": "P2_1/m", "share_of_atoms": 0.593, "formation_energy_eV_per_atom": -0.508, "structure_is_from": "Alexandria"}, {"formula": "CaAg2", "space_group": "Imma", "share_of_atoms": 0.222, "formation_energy_eV_per_atom": -0.28, "structure_is_from": "the Materials Project"}, {"formula": "Ca2Pd2Ag", "space_group": "Immm", "share_of_atoms": 0.185, "formation_energy_eV_per_atom": -0.609, "structure_is_from": "the Materials Project"}], "energy_above_that_mixture_meV_per_atom": 56}, "notes_on_the_results": {"notes": ["No lower state came from starting with parallel spins."]}, "run_times": {"relaxation_and_ground_state": ["The learned potential PET-MAD, first guess at the structure, which DFT may not use (9 atoms): 16 s on 4 vCPUs (AMD EPYC).", "r²SCAN single point, 5 runs (9 atoms): from 11 s (75 k-points, spin-polarised) to 18 s (500 k-points) on 4 vCPUs (AMD EPYC), summing to 70 s.", "r²SCAN relaxation (9 atoms, 243 k-points, 4 steps): 8 s on 16 vCPUs (AMD EPYC).", "r²SCAN single point with band energies (9 atoms, 243 k-points, bands at 139 k-points): 14 s on 16 vCPUs (AMD EPYC).", "Together these used 12 vCPU-minutes."]}}